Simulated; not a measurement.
{"formula": "(C6H8N4)Cl2", "space_group": "C2/m", "property": "band gap under pressure", "method": {"name": "r²SCAN+rVV10, from cells of slightly less and more volume with the shape and atoms relaxed, at 0 K", "program": "dft", "known_error": "In our tests of r²SCAN on nine mostly stiff crystals without moments, the gap's dE/d ln V was on average 1.0 eV from the measured one and its dE/dP 7 meV per GPa, though a soft crystal's error per GPa can be many times that."}, "notes": ["Its molecules, chains or layers are only weakly bound to one another, so the modulus, and any slope per GPa, is rough.", "The remaining notes are on the crystal's structure and ground state.", "In a crystal of molecules, the gap in r²SCAN+rVV10 was typically 35 to 45% narrower than by G₀W₀ in our tests."], "structure": {"cell": {"a": 9.283, "b": 10.131, "c": 4.745, "beta": 100.19}, "sites": [["C", "4g", 0, 0.0704, 0], ["C", "8j", 0.048, 0.2776, 0.9065], ["H", "8j", 0.097, 0.3575, 0.8059], ["H", "8j", 0.1481, 0.113, 0.7237], ["N", "8j", 0.0762, 0.1483, 0.8522], ["Cl", "4i", 0.2747, 0, 0.5098]], "relaxed_in": "r²SCAN+rVV10", "starting_structure": "a measured one from the Crystallography Open Database"}, "values": {"gap_slope_with_pressure_meV_per_GPa": -163, "gap_slope_with_log_volume_eV": 2.04, "least_direct_gap_slope_with_log_volume_eV": 1.86, "hydrostatic_bulk_modulus_GPa": 12.5}, "ground_state": {"method": "r²SCAN+rVV10", "program": "dft", "energy_above_hull_meV_per_atom": 184, "band_gap_eV": 2.9, "magnetic_order": "none"}, "notes_on_the_results": {"notes": ["With 2% less and more volume (steps of 0.02 in ln V), and the shape and atoms relaxed, the pressure changes by +0.27 and −0.23 GPa, which is a bulk modulus of 12.5 GPa. Each 1% of volume changes a by 0.33%, b by 0.08% and c by 0.49%, and the angles too.", "The r²SCAN+rVV10 gap changes by −42 meV when squeezed and by +39 meV when stretched, so dE/d ln V is 2.04 eV and dE/dP is −163.4 meV per GPa.", "The least direct gap changes by −38 meV when squeezed and by +36 meV when stretched, so its dE/d ln V is 1.86 eV and its dE/dP is −149.5 meV per GPa.", "The remaining notes are on the crystal's structure and ground state.", "Its volume ends 5% smaller than in the measured structure from which it began. The calculation leaves out thermal and zero-point expansion."]}, "run_times": {"this_property": ["r²SCAN+rVV10 relaxation in a fixed cell, 9 runs (20 atoms, 196 k-points): from 4 s (1 step) to 40 s (7 steps) on 16 vCPUs, summing to 2.7 min.", "r²SCAN+rVV10 single point with band energies, 3 runs (20 atoms, 48 k-points): from 3 s to 7 s (both of those: bands at 51 k-points) on 16 vCPUs, summing to 13 s.", "Together these used 47 vCPU-minutes."]}}